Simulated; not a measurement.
{"formula": "K3ScSb2S6", "space_group": "C2/m", "property": "spin–orbit splittings at the band edges", "method": {"name": "r²SCAN with spin–orbit coupling", "program": "dft", "known_error": "In our tests on 11 semiconductors with no atom heavier than tellurium, r²SCAN's split-off energies were typically 5% under the measured ones (in Carrier and Wei, arXiv:cond-mat/0403409), while its gaps are usually too narrow, and its spin splittings have had only one test against measurement (Sakano et al., arXiv:1205.3005)."}, "notes": ["The bands, and so the gap, were made self-consistent with spin–orbit coupling, with no atom moved.", "The crystal has an inversion, which with time reversal keeps every level twofold, so no band's spins are split.", "Coordinates of k are in the reciprocal axes of the conventional cell.", "The remaining notes are on the crystal's structure and ground state.", "The gap in r²SCAN+rVV10 is typically 20 to 30% too narrow, by our tests."], "structure": {"cell": {"a": 6.876, "b": 11.908, "c": 7.58, "beta": 107.62}, "sites": [["K", "2a", 0, 0, 0], ["K", "4g", 0, 0.329, 0], ["Sc", "2d", 0, 0.5, 0.5], ["Sb", "4h", 0, 0.1662, 0.5], ["S", "4i", 0.2489, 0, 0.7023], ["S", "8j", 0.2263, 0.3407, 0.7008]], "relaxed_in": "r²SCAN+rVV10", "starting_structure": "a calculated one from the Alexandria database"}, "values": {"r²SCAN_gap_without_the_coupling_eV": 1.76, "r²SCAN_gap_with_the_coupling_eV": 1.69, "valence_top_at": "near k = (0.02, 0, −0.26)", "conduction_bottom_at": "zone-boundary point k = (0, 0, 0.5)", "valence_spin_splitting_meV": 0, "valence_spin_splitting_coefficient_α_eV_Å": 0, "conduction_spin_splitting_meV": 0, "conduction_spin_splitting_coefficient_α_eV_Å": 0}, "ground_state": {"method": "r²SCAN+rVV10", "program": "dft", "energy_above_hull_meV_per_atom": 36, "magnetic_order": "none"}, "notes_on_the_results": {"notes": ["Without the coupling, neither edge is a threefold level that lies clear of the other bands, so no split-off energy is given."]}, "run_times": {"this_property": ["r²SCAN single point, 2 runs (12 atoms): 14 s (32 k-points) and 22 s (160 k-points) on 4 vCPUs (Intel Xeon).", "r²SCAN single point with band energies (12 atoms, 32 k-points, bands at 76 k-points): 11 s on 16 vCPUs (Intel Xeon).", "r²SCAN single point with band energies (12 atoms, 32 k-points, bands at 46 k-points): 23 s on 4 vCPUs (Intel Xeon).", "r²SCAN+SOC single point with band energies (12 atoms, 32 k-points, with a search for the band edges over many further k-points): 8 s on 16 vCPUs (AMD EPYC).", "Together these used 9.0 vCPU-minutes."]}}